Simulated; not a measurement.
{"formula": "AgGe3Te4", "space_group": "Pm", "property": "Bader charges", "method": {"name": "r²SCAN+rVV10, with Bader's analysis of the density", "program": "our DFT code", "known_error": "In our tests on over 100 crystals, our DFT code's and VASP's mean charges of an element differed by 0.01 e in the median, and by about 0.3 e at most, in perchlorates, where our DFT code's match a calculation with all the electrons."}, "notes": ["A Bader charge is not an oxidation state: in a salt it's usually smaller, and in an alloy it also counts how the atoms share the space.", "Our own script averages the atoms' charges, and gives any maximum of the density on a bond between two like atoms of a non-metal or metalloid to those atoms.", "Electrons between the atoms, as in an electride, count as an atom's unless the density has a maximum there.", "The values leave out spin–orbit coupling."], "values": {"mean_charges_e": {"Ag": 0.19, "Ge": 0.4, "Te": -0.35}, "mean_basin_volumes_Å3": {"Ag": 20.4, "Ge": 19.8, "Te": 31.5}}, "structure": {"cell": {"a": 7.179, "b": 4.126, "c": 7.361, "beta": 109.29}, "sites": [["Ag", "1a", 0, 0, 0], ["Ge", "1a", 0.4995, 0, 0.5043], ["Ge", "1b", 0.4918, 0.5, 0.9737], ["Ge", "1b", 0.9924, 0.5, 0.4795], ["Te", "1a", 0.2541, 0, 0.7629], ["Te", "1a", 0.7525, 0, 0.2663], ["Te", "1b", 0.2475, 0.5, 0.264], ["Te", "1b", 0.7465, 0.5, 0.7606]], "relaxed_in": "r²SCAN+rVV10", "starting_structure": "a calculated one from the Alexandria database"}, "ground_state": {"method": "r²SCAN+rVV10", "program": "our DFT code", "energy_above_hull_meV_per_atom": 27, "magnetic_order": "none"}, "run_times": {"this_property": ["Our DFT code, r²SCAN+rVV10 single point with Bader charges (8 atoms, 420 k-points): 24 s on 16 vCPUs (AMD EPYC)."]}}